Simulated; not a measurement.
{"material": "amorphous Al₆₅Ca₁₉B₁₆ oxynitride with 5% N", "nominal_atomic_percent": {"Al": 27.42, "B": 6.75, "Ca": 8.01, "N": 2.89, "O": 54.93}, "how_its_cells_were_made": "The learned potential PET-MAD-S 1.6 cooled 6 melts of about 102 atoms (starting temperature 3300 to 3900 K) at 91 to 110 K/ps, with its pressure corrected to DFT's, to 45% of their starting temperature, and then to 300 K in a few ps. VASP, in r²SCAN+rVV10 without spin, then relaxed each glass's atoms and volume at 0 K. Springs kept the hot anions from pairing. So fast a quench leaves more disorder than a real glass has, and the composition may really crystallise or unmix.", "cells": 6, "density": {"method": "The volume that VASP's r²SCAN+rVV10 gave after the learned potential's quench.", "known_error": "It was 4% from the measured density (root mean square) in 45 oxide glasses and dense films.", "g_per_cm3": 2.88}, "thermal_conductivity": {"method": "Calculated by the harmonic theory of Allen and Feldman, in r²SCAN+rVV10 without spin, by our plane-wave PAW DFT code. That relaxed each cell's atoms again at its volume, to 0.003 eV/Å, and found its force constants by perturbation theory, at 500 eV and Γ. They were interpolated to 4×4×4 wavevectors, with the long-ranged forces of the Born charges. A mode's diffusivity sums its couplings to the others by the heat flux, and we gave that sum's delta function a Gaussian's standard deviation of 1.4 meV, which is four spacings of the lower half of the modes. The modes have Bose–Einstein statistics, and the structure is frozen at every temperature. Anharmonicity, the long free paths of sound waves, any electrons' heat and a film's interfaces are left out.", "known_error": "It usually reads low, and it failed its check on films. For about 55 bulk oxide glasses at room temperature, it gave a median 0.8 of the measured value, and 0.65 to 1.1 for eight in ten. About a quarter of those were measured as diffusivities, which we multiplied by our own heat capacities. For 19 oxide and nitride films the median was 0.8 too, but that range was 0.5 to 1.6, and it predicted the changes between one laboratory's films no better than assuming none. In–Zn and In–Ga–Zn oxides read 0.45 to 0.75, and no oxide of Hf or Zr could be checked. Other temperatures are nearly unchecked, and the cold values can be much lower still, as Si₃N₄'s was at 100 K.", "numerical_tests": "In tests on three to fourteen oxide cells each, other k-points, a higher cutoff or HSE06 moved the value at 300 K by under 2%. Twice the atoms moved Al₂O₃'s by 2%, and SiO₂'s by −1 ± 8%. VASP's force constants, with our own sum, agreed within 3% in two cells.", "at_300_k_w_per_m_k": 1.09, "its_standard_error_over_the_cells": 0.01, "by_cell_at_300_k_w_per_m_k": {"1": 1.09, "2": 1.14, "3": 1.05, "4": 1.06, "5": 1.11, "6": 1.06}, "thermal_diffusivity_at_300_k_mm2_per_s": 0.483, "by_temperature_w_per_m_k": {"100 K": 0.491, "150 K": 0.721, "200 K": 0.886, "250 K": 1.0, "300 K": 1.09, "400 K": 1.2, "500 K": 1.26, "600 K": 1.3}}, "minimum_thermal_conductivity": {"method": "Cahill and Pohl's formula, for comparison, with the speeds of sound from Voigt's averages of VASP's r²SCAN+rVV10 elastic constants. For those a learned potential proposed how the ions follow a strain.", "known_error": "For about 75 oxides and nitrides, the value at 300 K was a median 1.0 times the measured one, and 0.7 to 1.6 for eight in ten. Such cells' Young's moduli average about a fifth under the measured ones, so the speeds are probably a tenth low.", "longitudinal_and_transverse_speeds_km_per_s": [7.12, 3.81], "at_300_k_w_per_m_k": 1.3, "at_high_temperature_w_per_m_k": 1.6}, "thermodynamics": {"method": "Our harmonic sums over the same r²SCAN+rVV10 modes of our DFT code, at constant volume.", "known_error": "They weren't checked against measurements. They leave out anharmonicity, expansion, the glass transition and the configurational entropy.", "heat_capacity_j_per_g_k": {"100 K": 0.262, "150 K": 0.428, "200 K": 0.571, "250 K": 0.687, "300 K": 0.781, "400 K": 0.914, "500 K": 0.998, "600 K": 1.05}, "vibrational_entropy_at_300_k_j_per_k_and_mole_of_atoms": 14.5, "zero_point_energy_mev_per_atom": 92.5}, "vibrations": {"method": "Our sums over the same harmonic r²SCAN+rVV10 modes and Allen–Feldman diffusivities of our DFT code, with the cells pooled. A participation ratio is 1 where all atoms share a mode's energy equally.", "known_error": "They weren't checked against measurements. In four cells of various glasses, VASP's wavenumbers agreed within about 5 cm⁻¹ (root mean square). So small a cell describes the lowest band poorly, and overstates a localised mode's participation ratio.", "columns": ["per cent of the modes", "their mean diffusivity in mm²/s", "per cent of the conductivity at 300 K", "their mean participation ratio at Γ", "per cent of the infrared intensity at Γ, by the Born charges of every cell"], "by_wavenumber_per_cm": {"0 to 100": [3.9, 0.976, 12.0, 0.27, 0.6], "100 to 200": [13.5, 0.64, 26.5, 0.37, 3.1], "200 to 300": [14.7, 0.56, 23.5, 0.46, 4.9], "300 to 400": [13.3, 0.495, 16.9, 0.47, 7.8], "400 to 500": [10.2, 0.373, 8.5, 0.42, 7.5], "500 to 600": [9.0, 0.284, 4.8, 0.36, 9.9], "600 to 700": [10.2, 0.242, 3.8, 0.31, 15.9], "700 to 800": [9.2, 0.192, 2.1, 0.22, 15.2], "800 to 900": [6.8, 0.216, 1.4, 0.17, 11.5], "900 to 1000": [3.9, 0.131, 0.4, 0.08, 4.4], "1000 to 1100": [1.1, 0.028, 0.0, 0.04, 1.2], "1100 to 1200": [0.9, 0.072, 0.0, 0.03, 3.4], "1200 to 1300": [1.3, 0.086, 0.0, 0.04, 6.0], "1300 to 1400": [1.0, 0.092, 0.0, 0.03, 4.1], "1400 to 1500": [0.8, 0.049, 0.0, 0.03, 3.8], "1500 to 1600": [0.1, 0.065, 0.0, 0.02, 0.5]}}, "dielectric_response": {"method": "Perturbation theory in r²SCAN+rVV10 by our DFT code, on a shifted 2×2×2 mesh, with the ions' part from the harmonic modes at Γ. One soft mode can dominate that part in a cell, so these are medians over every cell.", "known_error": "These weren't themselves checked against measurements. In 356 oxide cells both constants were a median 2% above those of a method in VASP, whose static constant erred by about 25% against measured oxides. That one was 1.6 to 1.8 times too high for five of nine films with much La or Zr, and only 0.4 to 0.6 of the four highest measured constants, those of Nb₂O₅, SrTa₂O₆, LaLuO₃ and a bismuth borate.", "electronic_dielectric_constant": 2.79, "static_dielectric_constant": 8.81, "mean_born_charges_e": {"Al": 2.65, "B": 2.07, "Ca": 2.38, "N": -2.07, "O": -1.81}}, "run_times": ["r²SCAN+rVV10 relaxation, perturbation theory with a field and Allen–Feldman sums in our DFT code, 6 runs (99 to 102 atoms): 341 to 527 s each on 16 vCPUs (AMD EPYC)."]}